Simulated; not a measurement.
{"material": "amorphous SiO₂/largely crystalline HfO₂ with an oxide layer of 50% Ta and 50% Tl", "family": "dipole layers between amorphous silica and largely crystalline hafnia", "design": {"dopant": "Tl", "codopant": "Ta", "share": 50}, "added_cations_1e14_per_cm2": {"Ta": 3.63, "Tl": 3.63}, "method": "Learned potentials made this structure. NEP89 quenched the two films, and PET-MAD relaxed them, and then, with every mass set to 25 u, melted the middle of the stack at 5000 K, held it at 3200 K for 4.5 ps, cooled it to 1400 K in 9 ps and then to 100 K, and relaxed it. r²SCAN at 500 eV (PAW, Γ point, dipole correction) then relaxed it for up to 12 steps, towards 0.12 eV/Å. Atoms tagged 0 stayed where the potentials put them, and those tagged 2 moved as one body. The undoped stacks' and crystalline oxides' values were calculated beforehand in the DFT code, with the same PAW files. A threshold shift is the vacuum step of a blank, which is the same stack with a layer of HfO₂, less this stack's.", "check_against_measurements": "This method missed its check: for six elements, differences between mean shifts were 0.32 V off, where 0.25 was allowed and predicting no change gives 0.44. That supports a large change's direction, and not its size. The other quantities are unchecked. No measured shift was compared for Tl.", "limits": "There is no silicon channel, gate metal or fixed charge, and the layer was put at the interface by hand. The potentials have no explicit long-range electrostatics. PET-MAD's energies favour large dipoles more than r²SCAN's do, so it probably exaggerates differences between layers. The slab's free faces can set its gap. The melt's height is fixed by an assumed volume for each oxide, which the added thickness mostly repeats.", "note": "This is one small glass. Its step scatters from glass to glass by 0.6 to 1.2 V, depending on the layer, so only the mean of many is a prediction. A state's shares are as the DFT code divides it among the atoms, and another division would give other shares.", "zero_of_the_shifts": "The blank only adds HfO₂ to HfO₂, which should shift nothing, yet its vacuum step lies 0.26 ± 0.05 V from that of the stack with no layer, for an unknown cause. So the zero of these shifts is unsure by about that much, and those from the blank were mostly more negative than the measured ones.", "threshold_shift_of_all_cells_V": {"mean": -0.627, "standard_error": 0.073, "cells": 128, "mean_from_the_stack_with_no_layer": -0.362}, "r2SCAN": {"vacuum_step_hafnia_less_silica_eV": -1.19, "slab_gap_eV": 3.518, "highest_filled_state_shares": {"Si": 0.02, "O": 0.55, "Hf": 0.01, "Ta": 0.02, "Tl": 0.41}, "lowest_empty_state_shares": {"Si": 0.01, "O": 0.34, "Hf": 0.12, "Ta": 0.52, "Tl": 0.02}, "threshold_shift_V": -0.051, "largest_force_left_eV_per_angstrom": 0.093, "dopants": {"Ta": {"effective_coordination_number": 5.13, "oxygen_bond_angstrom": 1.951, "share_of_its_oxygens_on_Si": 0.29, "share_of_its_oxygens_on_Hf": 0.57}, "Tl": {"effective_coordination_number": 5.32, "oxygen_bond_angstrom": 2.791, "share_of_its_oxygens_on_Si": 0.56, "share_of_its_oxygens_on_Hf": 0.5}}, "Si_O_Si_bridges": 43, "oxygens_on_one_Si": 10, "O_O_bonds": 0}, "structure_from_the_learned_potentials": {"cell_angstrom": [10.5, 10.5, 29.0], "elements": "Si Si O O O O Si Si O Si Si Si O O Si O O O O O Si Si Si O Si Si O O Si Si O Si O O O O O Si Si O O O O O O O O O O O Si O Si O O O Si O O O Si O O O O O O O O Si Si O O O O O Hf Hf Hf O O O Hf O O O O O Hf O Hf O Hf O O O O Hf O O Hf O Hf Hf Hf O O Hf Hf O Hf O O O O O Hf O O O O O Hf Hf Hf O Hf O Hf O O O O O O Hf O O O O O Hf O Hf O O O Ta O Ta O O Ta O O Tl O Ta O O O Tl Tl Tl", "tags": "11101110100010000010101010011111000100001110011001001010010111100110010111211111121212222121212112221222111211222212111221212112221111222222112111111111111111111111", "positions_angstrom": [[1.583, 1.766, 11.133], [7.983, 1.135, 8.952], [1.818, 5.681, 9.344], [2.651, 1.291, 7.016], [5.109, 2.256, 13.706], [4.113, 6.29, 19.181], [4.117, 8.419, 11.988], [8.625, 1.405, 5.906], [7.211, 6.475, 12.161], [2.862, 2.906, 6.946], [1.826, 6.92, 8.299], [10.411, 3.842, 5.857], [3.738, 6.983, 11.299], [6.499, 3.457, 7.18], [7.624, 4.631, 7.224], [4.256, 3.054, 6.025], [7.015, 5.874, 6.4], [8.949, 10.359, 5.484], [5.698, 8.655, 11.799], [7.37, 8.236, 5.358], [1.899, 0.498, 15.751], [3.783, 0.12, 7.053], [2.457, 4.232, 9.709], [3.461, 9.398, 6.022], [7.144, 8.004, 11.551], [7.291, 8.768, 8.564], [8.755, 1.414, 7.55], [7.979, 1.783, 12.492], [9.157, 1.963, 11.418], [7.574, 3.848, 9.989], [0.17, 1.71, 11.97], [3.55, 5.603, 12.106], [2.096, 7.242, 5.153], [6.136, 8.044, 7.674], [7.091, 1.838, 5.42], [3.511, 8.553, 13.444], [9.135, 4.276, 6.769], [0.604, 6.722, 5.64], [6.324, 7.329, 6.211], [3.176, 3.6, 8.405], [2.865, 3.537, 14.382], [0.643, 10.134, 15.187], [7.087, 2.407, 9.408], [7.843, 4.937, 8.787], [9.776, 2.42, 5.274], [7.509, 8.007, 9.972], [1.697, 8.38, 9.118], [1.421, 3.504, 6.44], [3.222, 7.095, 7.476], [8.961, 3.506, 10.813], [3.409, 7.758, 5.998], [8.639, 8.682, 7.605], [6.422, 5.056, 12.475], [4.869, 7.239, 5.489], [3.355, 9.452, 11.012], [10.0, 7.893, 5.375], [8.78, 8.806, 5.957], [1.708, 0.51, 10.066], [7.026, 10.352, 8.812], [6.438, 4.343, 11.014], [3.478, 2.191, 13.702], [4.906, 5.331, 12.96], [1.412, 3.114, 10.229], [5.224, 0.85, 6.829], [3.758, 9.966, 8.514], [2.297, 5.733, 13.132], [3.44, 4.462, 10.967], [0.204, 5.249, 5.02], [0.657, 6.54, 7.258], [2.592, 9.688, 9.627], [5.748, 2.313, 6.308], [9.042, 0.927, 10.158], [3.43, 1.088, 19.017], [9.031, 9.609, 19.732], [7.905, 2.477, 23.975], [6.636, 8.12, 18.13], [5.103, 4.406, 19.828], [1.964, 2.404, 18.606], [5.521, 7.73, 19.736], [1.057, 5.914, 20.246], [6.439, 7.923, 14.715], [2.656, 5.982, 23.968], [10.294, 7.711, 19.707], [10.347, 2.48, 23.918], [8.526, 9.608, 16.055], [7.907, 5.976, 23.97], [2.649, 9.481, 23.972], [10.301, 7.733, 21.961], [9.052, 7.729, 23.548], [8.758, 3.814, 17.591], [6.465, 9.477, 22.447], [8.686, 2.662, 19.906], [9.053, 0.726, 23.55], [9.079, 6.094, 19.656], [7.578, 4.224, 22.158], [6.531, 0.669, 18.327], [3.236, 3.889, 19.224], [3.799, 0.728, 23.548], [5.051, 0.727, 21.963], [7.58, 0.725, 22.162], [9.977, 2.789, 16.368], [5.052, 7.726, 21.961], [3.799, 7.73, 23.545], [3.802, 4.229, 23.549], [9.831, 0.961, 19.872], [1.572, 7.673, 18.362], [6.769, 2.424, 16.221], [1.216, 5.982, 22.442], [7.976, 9.59, 17.971], [0.779, 4.127, 18.219], [6.465, 5.976, 22.446], [7.579, 7.728, 22.16], [5.051, 4.228, 21.965], [10.303, 0.728, 21.962], [1.09, 9.288, 20.375], [10.348, 5.981, 23.915], [2.309, 5.724, 18.55], [6.872, 0.278, 14.336], [1.4, 1.911, 16.532], [2.329, 7.733, 22.153], [2.33, 0.732, 22.156], [0.879, 0.631, 18.659], [6.464, 2.474, 22.448], [5.18, 0.558, 19.852], [1.213, 9.482, 22.442], [2.828, 5.252, 16.643], [2.299, 9.611, 18.772], [10.343, 9.482, 23.917], [1.216, 2.481, 22.444], [2.654, 2.481, 23.973], [8.899, 2.301, 14.887], [6.181, 4.091, 18.218], [4.077, 9.182, 19.502], [5.918, 2.468, 20.217], [5.09, 9.477, 23.915], [9.052, 4.226, 23.545], [5.096, 2.477, 23.921], [5.098, 5.981, 23.921], [7.901, 9.478, 23.98], [2.33, 4.23, 22.158], [6.313, 5.956, 20.379], [9.899, 4.34, 19.781], [10.302, 4.227, 21.959], [10.452, 8.38, 15.95], [8.976, 1.24, 17.794], [7.178, 4.184, 13.602], [2.953, 0.942, 14.625], [7.049, 2.157, 14.175], [0.303, 4.333, 15.305], [7.282, 2.535, 18.004], [9.604, 8.137, 17.781], [0.859, 2.531, 20.306], [7.738, 9.059, 14.338], [2.574, 9.983, 16.812], [9.267, 7.747, 14.555], [4.15, 7.995, 15.671], [1.249, 6.973, 15.324], [1.934, 5.155, 15.0], [8.165, 8.893, 12.429], [2.799, 1.895, 12.211], [6.382, 9.498, 20.407], [9.638, 5.516, 12.985], [7.268, 5.945, 16.543], [1.112, 8.619, 12.742]]}, "structure_after_r2SCAN": {"cell_angstrom": [10.5, 10.5, 29.0], "elements": "Si Si O O O O Si Si O Si Si Si O O Si O O O O O Si Si Si O Si Si O O Si Si O Si O O O O O Si Si O O O O O O O O O O O Si O Si O O O Si O O O Si O O O O O O O O Si Si O O O O O Hf Hf Hf O O O Hf O O O O O Hf O Hf O Hf O O O O Hf O O Hf O Hf Hf Hf O O Hf Hf O Hf O O O O O Hf O O O O O Hf Hf Hf O Hf O Hf O O O O O O Hf O O O O O Hf O Hf O O O Ta O Ta O O Ta O O Tl O Ta O O O Tl Tl Tl", "tags": "11101110100010000010101010011111000100001110011001001010010111100110010111211111121212222121212112221222111211222212111221212112221111222222112111111111111111111111", "positions_angstrom": [[1.656, 1.738, 11.092], [8.008, 1.116, 8.952], [1.838, 5.682, 9.353], [2.651, 1.291, 7.016], [5.278, 2.161, 13.6], [4.385, 6.077, 19.042], [4.199, 8.372, 11.958], [8.625, 1.405, 5.906], [7.279, 6.434, 12.134], [2.862, 2.906, 6.946], [1.826, 6.92, 8.299], [10.411, 3.842, 5.857], [3.89, 6.93, 11.25], [6.499, 3.457, 7.18], [7.624, 4.631, 7.224], [4.256, 3.054, 6.025], [7.015, 5.874, 6.4], [8.949, 10.359, 5.484], [5.776, 8.648, 11.78], [7.37, 8.236, 5.358], [2.18, 0.317, 15.615], [3.783, 0.12, 7.053], [2.489, 4.235, 9.711], [3.461, 9.398, 6.022], [7.205, 7.957, 11.526], [7.291, 8.768, 8.564], [8.755, 1.414, 7.55], [8.073, 1.743, 12.436], [9.25, 1.929, 11.367], [7.63, 3.821, 9.976], [0.253, 1.677, 11.946], [3.677, 5.553, 12.052], [2.096, 7.242, 5.153], [6.136, 8.044, 7.674], [7.091, 1.838, 5.42], [3.595, 8.445, 13.418], [9.135, 4.276, 6.769], [0.604, 6.722, 5.64], [6.324, 7.329, 6.211], [3.176, 3.6, 8.405], [3.016, 3.397, 14.229], [0.907, 9.938, 15.118], [7.122, 2.389, 9.403], [7.843, 4.937, 8.787], [9.776, 2.42, 5.274], [7.537, 7.97, 9.941], [1.694, 8.369, 9.117], [1.421, 3.504, 6.44], [3.222, 7.095, 7.476], [9.043, 3.467, 10.75], [3.409, 7.758, 5.998], [8.639, 8.682, 7.605], [6.528, 5.005, 12.487], [4.869, 7.239, 5.489], [3.385, 9.388, 10.998], [10.0, 7.893, 5.375], [8.78, 8.806, 5.957], [1.736, 0.484, 10.034], [7.026, 10.352, 8.812], [6.519, 4.287, 11.033], [3.652, 2.066, 13.558], [4.999, 5.27, 12.954], [1.453, 3.116, 10.242], [5.224, 0.85, 6.829], [3.758, 9.966, 8.514], [2.387, 5.645, 13.03], [3.548, 4.428, 10.904], [0.204, 5.249, 5.02], [0.657, 6.54, 7.258], [2.611, 9.659, 9.626], [5.748, 2.313, 6.308], [9.107, 0.891, 10.116], [3.699, 0.874, 18.928], [9.339, 9.386, 19.613], [8.225, 2.256, 23.81], [6.895, 7.87, 17.974], [5.38, 4.217, 19.666], [2.263, 2.191, 18.436], [5.795, 7.5, 19.585], [1.37, 5.697, 20.09], [6.607, 7.83, 14.646], [2.975, 5.761, 23.803], [10.596, 7.499, 19.554], [10.667, 2.259, 23.752], [8.741, 9.451, 15.987], [8.227, 5.755, 23.805], [2.968, 9.26, 23.807], [10.62, 7.512, 21.796], [9.372, 7.508, 23.382], [9.036, 3.601, 17.524], [6.785, 9.256, 22.282], [8.975, 2.435, 19.813], [9.372, 0.505, 23.384], [9.393, 5.879, 19.544], [7.898, 4.003, 21.993], [6.795, 0.445, 18.174], [3.538, 3.677, 19.014], [4.119, 0.507, 23.382], [5.371, 0.506, 21.798], [7.9, 0.504, 21.996], [10.201, 2.559, 16.261], [5.371, 7.505, 21.796], [4.119, 7.509, 23.379], [4.121, 4.008, 23.384], [10.147, 0.738, 19.713], [1.844, 7.479, 18.2], [6.995, 2.268, 16.18], [1.535, 5.761, 22.276], [8.207, 9.354, 17.906], [1.065, 3.907, 18.074], [6.785, 5.755, 22.281], [7.899, 7.507, 21.994], [5.371, 4.006, 21.799], [10.622, 0.507, 21.797], [1.403, 9.088, 20.218], [10.668, 5.76, 23.75], [2.588, 5.512, 18.39], [7.05, 0.186, 14.3], [1.669, 1.726, 16.382], [2.649, 7.511, 21.988], [2.65, 0.51, 21.991], [1.169, 0.403, 18.471], [6.784, 2.253, 22.282], [5.459, 0.321, 19.695], [1.532, 9.26, 22.277], [3.056, 5.088, 16.477], [2.6, 9.404, 18.605], [10.663, 9.26, 23.752], [1.536, 2.259, 22.279], [2.974, 2.26, 23.808], [9.09, 2.166, 14.787], [6.497, 3.957, 18.095], [4.372, 8.971, 19.355], [6.248, 2.253, 19.985], [5.41, 9.256, 23.75], [9.372, 4.004, 23.38], [5.416, 2.256, 23.756], [5.418, 5.76, 23.756], [8.22, 9.256, 23.815], [2.65, 4.009, 21.993], [6.607, 5.747, 20.226], [10.196, 4.116, 19.626], [10.622, 4.005, 21.794], [10.626, 8.207, 15.83], [9.248, 1.044, 17.704], [7.305, 4.144, 13.609], [3.165, 0.785, 14.441], [7.202, 2.06, 14.147], [0.475, 4.146, 15.221], [7.54, 2.342, 17.979], [9.825, 7.898, 17.659], [1.164, 2.304, 20.14], [7.905, 8.956, 14.273], [2.948, 9.862, 16.668], [9.438, 7.64, 14.404], [4.326, 7.76, 15.582], [1.373, 6.78, 15.238], [2.087, 4.984, 14.882], [8.268, 8.844, 12.354], [2.939, 1.808, 12.085], [6.698, 9.272, 20.23], [9.747, 5.339, 12.945], [7.624, 5.738, 16.407], [1.166, 8.448, 12.621]]}, "run_times": ["melt and quench of 2 cells with the learned potential PET-MAD, 64 runs (164 atoms): 2,117 to 5,622 s each on 4 vCPUs (AMD EPYC, Intel Xeon).", "r²SCAN relaxation, 128 runs (164 atoms): 115 to 777 s each on 16 vCPUs (AMD EPYC, Intel Xeon).", "HSE06 single point, 4 runs (164 atoms): 643 to 810 s each on 16 vCPUs (AMD EPYC)."]}